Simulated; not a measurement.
{"formula": "CePu2O6", "space_group": "P-3m1", "property": "electric field gradients and quadrupole couplings", "method": {"name": "r²SCAN+U (U = 1 eV on Ce and 1 eV on Pu)", "program": "dft", "known_error": "In our tests on 74 crystals, none a known magnet or with a U, 83 quadrupole couplings lay typically 10% from the measured ones, but small ones can be far off, and in four salts with nearly degenerate d orbitals Fe's Mössbauer splittings were mostly 1.6 to 3 times too large."}, "notes": ["The gradients are for atoms at rest. Vzz is the tensor's principal value of largest size. A coupling is the size of eQVzz/h, for the isotope's tabulated quadrupole moment Q (Stone, IAEA, INDC(NDS)-0833, 2021). A site's number counts its element's sites in the structure's order.", "Spin–orbit coupling is left out, which can move the gradients at and beside Ce and Pu. In our tests it moved some heavy elements' by next to nothing, and Bi's in Bi₂Se₃ by over half.", "The gradients are those of the magnetic state, whose order, uneven filling of the orbitals or slight distortion can give a site a gradient or an asymmetry that the structure's symmetry forbids. Where it makes a site's atoms differ, the largest is given. An NQR line leaves out the hyperfine field of that order, which would split it.", "The remaining notes are on the crystal's structure and ground state.", "In our tests on UO₂, CeO₂ and CeF₃, the gap in r²SCAN+U was about 1 to 3 eV too narrow (against the measured gaps in Chen and Kaltsoyannis, J. Phys. Chem. C 126, 11426, 2022; Lukens et al., Chemical Science, 2023; and Itoh et al., Journal of Luminescence, 2009).", "With spin–orbit coupling a gap in r²SCAN+U is usually too narrow, so it needn't be nearer the real one than the gap without.", "r²SCAN+U can choose the wrong magnetic order, or give one to a crystal that really has none."], "caution": "The crystal's structure or ground state is in some doubt; see the notes after the results.", "structure": {"cell": {"a": 3.821, "c": 9.441}, "sites": [["Ce", "1a", 0, 0, 0], ["Pu", "2d", "1/3", "2/3", 0.3335], ["O", "2c", 0, 0, 0.2532], ["O", "2d", "1/3", "2/3", 0.0838], ["O", "2d", "1/3", "2/3", 0.5861]], "relaxed_in": "r²SCAN+U (U = 1 eV on Ce and 1 eV on Pu)", "starting_structure": "a calculated one from the Alexandria database"}, "values": {"sites": {"Ce": {"Vzz_1e21_V_per_m2": null}, "Pu": {"Vzz_1e21_V_per_m2": null}, "O1": {"Vzz_1e21_V_per_m2": -0.159, "asymmetry": 0.0, "Vzz_axis": "along c (towards a neighbouring Ce)", "isotope": "17O", "quadrupole_coupling_size_MHz": 0.099, "highest_NQR_line_MHz": 0.03}, "O2": {"Vzz_1e21_V_per_m2": -0.42, "asymmetry": 0.0, "Vzz_axis": "along c (towards a neighbouring Pu)", "isotope": "17O", "quadrupole_coupling_size_MHz": 0.26, "highest_NQR_line_MHz": 0.078}, "O3": {"Vzz_1e21_V_per_m2": -0.71, "asymmetry": 0.0, "Vzz_axis": "along c (towards a neighbouring Pu)", "isotope": "17O", "quadrupole_coupling_size_MHz": 0.437, "highest_NQR_line_MHz": 0.131}}}, "ground_state": {"method": "r²SCAN+U", "program": "dft", "energy_above_hull_meV_per_atom": 0, "magnetic_order": "antiferromagnetic"}, "notes_on_the_results": {"notes": ["In 10²¹ V/m², Vzz comes out as +2.94 (asymmetry 0.00) at Ce and +11.5 (asymmetry 0.00) at Pu. That isn't given as a value, since the f shell may be partly filled, and this calculation can't be relied on for which of its orbitals are filled.", "By Löwdin's projections, O1's p orbital along the axis of Vzz holds 1.60 electrons, and the two across it 1.61 each on average; O2's p orbital along the axis of Vzz holds 1.63 electrons, and the two across it 1.60 each on average; O3's p orbital along the axis of Vzz holds 1.62 electrons, and the two across it 1.60 each on average. These counts move charge from anions to cations, so they compare only between sites with like neighbours, and to about 0.03 electron. In our tests an imbalance of under 0.2 electron followed the gradient poorly.", "The remaining notes are on the crystal's structure and ground state.", "The ground state's moments on plutonium are the spins alone, without the orbital moments that spin–orbit coupling brings. The real moments on plutonium, and their order, may be quite different, or they may vanish.", "The electrons with a U may settle in several states, and this is the lowest that a search found in this cell."]}, "run_times": {"this_property": ["r²SCAN+U single point with electric field gradients (9 atoms, 400 k-points, spin-polarised): 95 s on 4 vCPUs (Intel Xeon).", "r²SCAN+U single point (9 atoms, 400 k-points, spin-polarised): 89 s on 4 vCPUs (Intel Xeon).", "Together these used 12 vCPU-minutes."]}}